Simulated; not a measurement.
{"formula": "BSeF", "space_group": "P3m1", "property": "band gap", "method": {"name": "HSE06, without phonons or spin–orbit coupling, but for the values that name the coupling", "program": "dft", "known_error": "In our tests on crystals other than halides to which it gave 4 to 6 eV, HSE06 missed 14 measured band gaps by 0.4 eV on average, nearly always too narrow, and 28 edges of absorption by as much, either way."}, "notes": ["The change that spin–orbit coupling makes to the gap is from HSE06 made self-consistent with it.", "Coordinates of k are in the reciprocal axes of the conventional cell."], "values": {"band_gap_eV": 4.05, "gap_type": "indirect", "valence_top_at": "Γ", "conduction_bottom_at": "L", "least_direct_gap_eV": 5.08, "least_direct_gap_at": "Γ", "band_gap_with_spin_orbit_eV": 3.92, "conduction_bottom_with_spin_orbit_at": "near k = (0, 0.48, 0.42)", "least_direct_gap_with_spin_orbit_eV": 4.95}, "structure": {"cell": {"a": 3.276, "c": 5.102}, "sites": [["B", "1a", 0, 0, 0], ["Se", "1b", "1/3", "2/3", 0.1802], ["F", "1a", 0, 0, 0.7373]], "relaxed_in": "r²SCAN+rVV10", "starting_structure": "a calculated one from the Alexandria database"}, "ground_state": {"method": "r²SCAN+rVV10", "program": "dft", "energy_above_hull_meV_per_atom": 29, "band_gap_eV": 3.45, "magnetic_order": "none"}, "run_times": {"this_property": ["HSE06 single point (3 atoms, 144 k-points): 5 s on 16 vCPUs (AMD EPYC).", "r²SCAN+SOC single point with band energies (3 atoms, 144 k-points, with a search for the band edges over many further k-points): 8 s on 4 vCPUs (AMD EPYC).", "HSE06+SOC single point with band energies (3 atoms, 144 k-points, bands at 1 k-point): 19 s on 16 vCPUs (AMD EPYC).", "r²SCAN single point, 2 runs (3 atoms): 5 s (240 k-points) and 7 s (972 k-points) on 4 vCPUs (AMD EPYC).", "r²SCAN single point with band energies, 2 runs (3 atoms, 240 k-points): 5 s (bands at 26 k-points) and 6 s (bands at 174 k-points) on 4 vCPUs (AMD EPYC).", "Together these used 8.5 vCPU-minutes."]}}